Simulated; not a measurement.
{"formula": "Sr2OIBr", "space_group": "C2/m", "property": "Bader charges", "method": {"name": "r²SCAN+rVV10, with Bader's analysis of the density", "program": "our DFT code", "known_error": "In our tests on over 100 crystals, our DFT code's and VASP's mean charges of an element differed by 0.01 e in the median, and by about 0.3 e at most, in perchlorates, where our DFT code's match a calculation with all the electrons."}, "notes": ["A Bader charge is not an oxidation state: in a salt it's usually smaller, and in an alloy it also counts how the atoms share the space.", "Our own script averages the atoms' charges, and gives any maximum of the density on a bond between two like atoms of a non-metal or metalloid to those atoms.", "The values leave out spin–orbit coupling.", "The remaining notes are on the crystal's structure and ground state.", "The gap in r²SCAN+rVV10 is typically 20 to 30% too narrow, by our tests."], "structure": {"cell": {"a": 15.632, "b": 4.377, "c": 9.55, "beta": 98.28}, "sites": [["Sr", "4i", 0.1586, 0, 0.4557], ["Sr", "4i", 0.3379, 0, 0.2078], ["O", "4i", 0.3092, 0, 0.4325], ["I", "4i", 0.3265, 0, 0.8494], ["Br", "4i", 0.0318, 0, 0.7162]], "relaxed_in": "r²SCAN+rVV10", "starting_structure": "a calculated one from the Alexandria database"}, "values": {"mean_charges_e": {"Sr": 1.55, "O": -1.49, "I": -0.8, "Br": -0.81}, "mean_basin_volumes_Å3": {"Sr": 19.6, "O": 19.2, "I": 53.6, "Br": 44.1}}, "ground_state": {"method": "r²SCAN+rVV10", "program": "our DFT code", "energy_above_hull_meV_per_atom": 45, "magnetic_order": "none"}, "notes_on_the_results": {"notes": ["The basins leave out 3% of the cell, where the density is under 0.001 electrons per bohr³."]}, "run_times": {"this_property": ["Our DFT code, r²SCAN+rVV10 single point with Bader charges (10 atoms, 120 k-points): 11 s on 16 vCPUs (Intel Xeon)."]}}